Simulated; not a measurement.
{"material": "WC on SiGe(110)", "family": "metallic compounds on silicon and germanium", "design": {"semiconductor": "SiGe", "face": "(110)", "contact": "WC"}, "name": "WC on SiGe(110)", "semiconductor": "SiGe", "semiconductor_face": "(110)", "contact": "WC", "contact_structure": "WC type", "contact_space_group": "P-6m2", "spin": "none, so any magnetic order is left out", "terminating_element": null, "segregated_element": null, "method": "Periodic cells of alternating semiconductor and contact, each with two interfaces and its own orientation of the contact, which takes the strain. The learned potential PET-MAD chose each cell's endings and arrangement. Our DFT code then relaxed all but the semiconductor's middle in r²SCAN (PAW, 480 eV). A barrier joins r²SCAN's Fermi level to the bulk's HSE06 band edges through the electrostatic potential in that middle, with spin–orbit coupling in the valence edge. It and the interface energy are means of the cell's two interfaces. The interface energy is against the bulk semiconductor and the strained contact, whose strain energy is the learned potential's, at the chemical potentials given, which are in the middle of any range that is left free, and against the pure element for any added atoms. That with no reservoir has each cell at the potentials that favour it least, of those that the two crystals allow. A relaxation has settled once its forces are under 0.12 eV/Å and the next step promises under 0.03 eV, or once they are under 0.35 eV/Å and two steps have gained under 0.03 eV.", "check_against_measurements": {"summary": "This method failed its comparison with measurements on such contacts. Against published barriers of 12 compound contacts on Si and Ge, half of them sputtered nitrides and most with one reading, it was 0.30 eV off (root mean square). The difference between two contacts was 0.36 eV off, which is worse than the 0.26 eV of predicting none, and had the right sign in only 7 of 18 pairs that differ by 0.2 eV or more. Three of the nitrides, including the worst miss, had an amorphous layer at the interface, which the calculation lacks, but it fails without them too. SiGe and interface energies are unchecked. So these values are this method's, and aren't known to be a real contact's.", "properties": {}}, "notes": ["with one cell, the barrier is that of the arrangement found, and another search could give a different one", "every interface is clean and at 0 K; the search lets the outer 3 to 4 Å of each crystal mix, which for a reactive metal can take up most or all of the contact, as that may be only 11 Å thick", "the search is short and can miss the lowest arrangement, and the barriers have no image lowering or band bending", "the k-mesh is shifted to leave out the zone's centre, so states at a band's very edge aren't sampled; a negative barrier means that the Fermi level lies in the band, and its size is rough", "VASP supplied the band edges' small steps from the k-mesh to the true extrema, and the spin–orbit shift", "SiGe is an ordered crystal, which stands for the alloy with equal parts"], "electron_barrier_eV": 0.72, "hole_barrier_eV": 0.31, "hse06_band_gap_eV": 1.03, "interface_energy_J_per_m2": 2.01, "interface_energy_with_no_reservoir_J_per_m2": 2.25, "values_are": "means over the cells", "cells_without_a_result": 0, "barrier_standard_error_eV": 0.14, "barrier_standard_error_is": "from the 0.14 eV by which such a contact's cells usually scatter", "chemical_potentials_against_the_elements_eV": {"Si": 0.01, "Ge": 0.01, "W": -0.23, "C": -0.23}, "cells": [{"contact_face": "(10-10)", "contact_strains_percent": [1.0, -2.2], "area_angstrom2": 65.2, "formula": "C40Ge39Si40W48", "electron_barrier_eV": 0.72, "hole_barrier_eV": 0.31, "interface_energy_J_per_m2": 2.01, "k_mesh": [6, 2, 1], "largest_force_eV_per_angstrom": 0.099, "relaxation_settled": true, "thickest_mixed_layer_angstrom": 0.0, "contact_atoms": 88, "contact_atoms_over_3.6_angstrom_from_the_semiconductors": 59, "structure_from_the_learned_potential": {"lattice_angstrom": [[0.0, 5.545, 0.0], [-11.762, 0.0, 0.0], [-3.427, 0.016, 40.187]], "species": ["W", "W", "W", "W", "W", "W", "W", "W", "C", "C", "C", "C", "C", "C", "C", "C", "W", "W", "W", "W", "W", "W", "W", "W", "Si", "Si", "Si", "Si", "Ge", "Ge", "Ge", "Ge", "Ge", "Ge", "Si", "Si", "Si", "Si", "Ge", "Si", "Si", "Ge", "Ge", "Si", "Si", "Si", "Ge", "Ge", "Ge", "Si", "Si", "Si", "Ge", "Ge", "Ge", "Si", "Si", "Si", "Ge", "Ge", "Ge", "Si", "Si", "Si", "Ge", "Ge", "Ge", "Si", "Si", "Si", "Ge", "Ge", "Ge", "Si", "Si", "Si", "Ge", "Ge", "Ge", "Si", "Si", "Si", "Ge", "Ge", "Ge", "Ge", "Ge", "Si", "Si", "Ge", "Si", "Si", "Si", "Ge", "Ge", "Si", "Ge", "Ge", "Ge", "Ge", "Si", "Si", "Si", "W", "W", "W", "W", "W", "W", "W", "W", "C", "C", "C", "C", "C", "C", "C", "C", "W", "W", "W", "W", "W", "W", "W", "W", "C", "C", "C", "C", "C", "C", "C", "C", "W", "W", "W", "W", "W", "W", "W", "W", "C", "C", "C", "C", "C", "C", "C", "C", "W", "W", "W", "W", "W", "W", "W", "W", "C", "C", "C", "C", "C", "C", "C", "C"], "cartesian_positions_angstrom": [[-3.925, 0.548, -16.263], [-3.928, 3.325, -16.258], [-0.984, 0.543, -16.198], [-0.986, 3.317, -16.197], [-6.868, 0.555, -16.193], [-6.868, 3.329, -16.193], [-9.808, 0.548, -16.148], [-9.807, 3.323, -16.148], [-2.471, 1.923, -15.409], [-5.382, 1.944, -15.403], [-2.453, 4.693, -15.389], [-5.4, 4.724, -15.385], [-11.293, 1.93, -15.333], [-8.323, 1.936, -15.331], [-11.288, 4.702, -15.314], [-8.33, 4.709, -15.313], [-2.619, 3.282, -13.756], [-5.282, 3.344, -13.751], [-2.556, 0.532, -13.753], [-5.224, 0.588, -13.747], [-11.359, 0.566, -13.657], [-8.263, 0.57, -13.657], [-11.397, 3.3, -13.651], [-8.221, 3.306, -13.648], [-9.806, 1.986, -12.164], [-9.813, 4.667, -12.18], [-6.584, 1.951, -12.11], [-1.262, 1.952, -12.104], [-6.841, 4.716, -11.878], [-1.022, 4.664, -11.869], [-3.915, 4.626, -11.859], [-9.794, 1.177, -9.882], [-5.955, 1.496, -9.753], [-1.873, 1.479, -9.753], [-3.92, 0.2, -9.752], [-0.093, 5.448, -9.746], [-7.728, 5.459, -9.734], [-9.797, 2.666, -7.927], [-3.914, 4.253, -7.854], [-1.976, 2.837, -7.825], [-5.856, 2.842, -7.82], [-11.73, 4.087, -7.815], [-7.863, 4.089, -7.811], [0.012, -0.007, -5.891], [-7.849, -0.005, -5.888], [-3.918, 0.022, -5.862], [-1.955, 1.393, -5.892], [-9.798, 1.384, -5.891], [-5.877, 1.392, -5.891], [-9.802, 2.772, -3.921], [-5.881, 2.772, -3.921], [-1.96, 2.772, -3.921], [0.0, 4.158, -3.921], [-7.841, 4.158, -3.921], [-3.921, 4.158, -3.921], [-7.841, 0.0, -1.96], [-3.921, 0.0, -1.96], [0.0, 0.0, -1.96], [-9.802, 1.386, -1.96], [-5.881, 1.386, -1.96], [-1.96, 1.386, -1.96], [-5.881, 2.772, 0.0], [-1.96, 2.772, 0.0], [-9.802, 2.772, 0.0], [-7.841, 4.158, 0.0], [-3.921, 4.158, 0.0], [0.0, 4.158, 0.0], [-3.921, 0.0, 1.96], [0.0, 0.0, 1.96], [-7.841, 0.0, 1.96], [-5.881, 1.386, 1.96], [-1.96, 1.386, 1.96], [-9.802, 1.386, 1.96], [-1.96, 2.772, 3.921], [-9.802, 2.772, 3.921], [-5.881, 2.772, 3.921], [-3.921, 4.158, 3.921], [0.0, 4.158, 3.921], [-7.841, 4.158, 3.921], [-0.004, 0.013, 5.878], [-7.841, -0.003, 5.882], [-3.928, -0.003, 5.881], [-1.956, 1.394, 5.894], [-9.81, 1.394, 5.894], [-5.883, 1.377, 5.888], [-7.824, 4.085, 7.794], [-3.949, 4.085, 7.793], [-9.833, 2.834, 7.828], [-1.942, 2.836, 7.829], [-11.766, 4.259, 7.89], [-5.887, 2.674, 7.912], [-3.842, 5.465, 9.707], [-7.931, 5.466, 9.708], [-9.728, 1.475, 9.767], [-2.045, 1.476, 9.766], [-11.768, 0.172, 9.841], [-5.886, 1.205, 9.857], [-8.576, 4.668, 11.908], [-3.198, 4.672, 11.91], [-11.769, 4.683, 12.015], [-9.054, 1.967, 12.078], [-2.723, 1.967, 12.079], [-5.884, 1.951, 12.151], [-7.369, 3.31, 13.795], [-4.405, 3.311, 13.797], [-4.394, 0.59, 13.808], [-7.378, 0.591, 13.808], [-1.488, 3.364, 13.82], [-10.288, 3.364, 13.82], [-1.488, 0.558, 13.827], [-10.287, 0.559, 13.826], [-5.885, 4.726, 14.597], [-11.768, 1.96, 14.623], [-8.853, 4.725, 14.704], [-2.919, 4.725, 14.706], [-2.965, 1.957, 14.713], [-5.886, 1.95, 14.708], [-8.808, 1.958, 14.711], [-11.768, 4.732, 14.716], [-5.883, 3.349, 16.336], [-5.882, 0.56, 16.338], [-11.766, 3.338, 16.348], [-11.766, 0.578, 16.35], [-8.826, 0.569, 16.355], [-2.943, 0.569, 16.358], [-2.943, 3.343, 16.358], [-8.825, 3.343, 16.355], [-10.301, 4.726, 17.204], [-7.352, 4.725, 17.188], [-4.414, 4.725, 17.193], [-1.47, 4.726, 17.209], [-10.297, 1.955, 17.199], [-7.348, 1.953, 17.195], [-4.418, 1.953, 17.2], [-1.474, 1.955, 17.204], [-1.472, 3.341, 18.907], [-10.299, 3.342, 18.901], [-7.352, 3.341, 18.891], [-4.409, 3.34, 18.897], [-1.472, 0.569, 18.907], [-10.3, 0.57, 18.901], [-7.352, 0.568, 18.891], [-4.409, 0.568, 18.897], [-11.768, 4.726, 19.759], [-8.828, 4.726, 19.738], [-5.88, 4.724, 19.735], [-2.94, 4.724, 19.756], [-11.768, 1.953, 19.758], [-8.828, 1.953, 19.738], [-5.879, 1.952, 19.737], [-2.94, 1.952, 19.755], [-2.937, 3.339, 21.454], [-11.769, 3.341, 21.458], [-8.83, 3.341, 21.426], [-5.876, 3.339, 21.425], [-2.937, 0.566, 21.455], [-11.769, 0.569, 21.458], [-8.83, 0.569, 21.427], [-5.876, 0.566, 21.426], [-1.473, 4.723, 22.324], [-10.301, 4.727, 22.294], [-7.354, 4.723, 22.253], [-4.407, 4.721, 22.29], [-1.473, 1.952, 22.322], [-10.301, 1.954, 22.291], [-7.354, 1.952, 22.252], [-4.406, 1.949, 22.288]]}, "structure_relaxed_in_r2scan": {"lattice_angstrom": [[0.0, 5.545, 0.0], [-11.762, 0.0, 0.0], [-3.431, -0.032, 40.226]], "species": ["W", "W", "W", "W", "W", "W", "W", "W", "C", "C", "C", "C", "C", "C", "C", "C", "W", "W", "W", "W", "W", "W", "W", "W", "Si", "Si", "Si", "Si", "Ge", "Ge", "Ge", "Ge", "Ge", "Ge", "Si", "Si", "Si", "Si", "Ge", "Si", "Si", "Ge", "Ge", "Si", "Si", "Si", "Ge", "Ge", "Ge", "Si", "Si", "Si", "Ge", "Ge", "Ge", "Si", "Si", "Si", "Ge", "Ge", "Ge", "Si", "Si", "Si", "Ge", "Ge", "Ge", "Si", "Si", "Si", "Ge", "Ge", "Ge", "Si", "Si", "Si", "Ge", "Ge", "Ge", "Si", "Si", "Si", "Ge", "Ge", "Ge", "Ge", "Ge", "Si", "Si", "Ge", "Si", "Si", "Si", "Ge", "Ge", "Si", "Ge", "Ge", "Ge", "Ge", "Si", "Si", "Si", "W", "W", "W", "W", "W", "W", "W", "W", "C", "C", "C", "C", "C", "C", "C", "C", "W", "W", "W", "W", "W", "W", "W", "W", "C", "C", "C", "C", "C", "C", "C", "C", "W", "W", "W", "W", "W", "W", "W", "W", "C", "C", "C", "C", "C", "C", "C", "C", "W", "W", "W", "W", "W", "W", "W", "W", "C", "C", "C", "C", "C", "C", "C", "C"], "cartesian_positions_angstrom": [[-3.92, 0.546, -16.308], [-3.92, 3.324, -16.32], [-0.988, 0.542, -16.263], [-0.989, 3.318, -16.27], [-6.855, 0.542, -16.264], [-6.854, 3.318, -16.272], [-9.802, 0.538, -16.221], [-9.803, 3.312, -16.221], [-2.473, 1.938, -15.432], [-5.368, 1.938, -15.434], [-2.452, 4.709, -15.426], [-5.39, 4.709, -15.427], [-11.284, 1.919, -15.388], [-8.319, 1.919, -15.389], [-11.293, 4.702, -15.377], [-8.312, 4.702, -15.378], [-2.639, 3.327, -13.773], [-5.202, 3.326, -13.774], [-2.607, 0.58, -13.757], [-5.232, 0.579, -13.759], [-11.398, 0.557, -13.714], [-8.203, 0.556, -13.715], [-11.435, 3.283, -13.748], [-8.17, 3.283, -13.749], [-9.801, 2.025, -12.167], [-9.801, 4.595, -12.329], [-6.567, 1.984, -12.077], [-1.276, 1.984, -12.075], [-6.814, 4.654, -11.914], [-1.03, 4.657, -11.916], [-3.922, 4.658, -11.843], [-9.803, 1.188, -9.899], [-5.972, 1.495, -9.747], [-1.872, 1.495, -9.746], [-3.922, 0.197, -9.742], [-0.12, 5.437, -9.743], [-7.724, 5.438, -9.743], [-9.803, 2.661, -7.911], [-3.922, 4.246, -7.846], [-1.974, 2.839, -7.806], [-5.869, 2.839, -7.806], [-11.73, 4.092, -7.806], [-7.875, 4.092, -7.806], [0.011, -0.003, -5.885], [-7.853, -0.004, -5.885], [-3.921, 0.017, -5.859], [-1.964, 1.39, -5.885], [-9.802, 1.38, -5.885], [-5.878, 1.39, -5.885], [-9.802, 2.772, -3.921], [-5.881, 2.772, -3.921], [-1.96, 2.772, -3.921], [0.0, 4.158, -3.921], [-7.841, 4.158, -3.921], [-3.921, 4.158, -3.921], [-7.841, 0.0, -1.96], [-3.921, 0.0, -1.96], [0.0, 0.0, -1.96], [-9.802, 1.386, -1.96], [-5.881, 1.386, -1.96], [-1.96, 1.386, -1.96], [-5.881, 2.772, 0.0], [-1.96, 2.772, 0.0], [-9.802, 2.772, 0.0], [-7.841, 4.158, 0.0], [-3.921, 4.158, 0.0], [0.0, 4.158, 0.0], [-3.921, 0.0, 1.96], [0.0, 0.0, 1.96], [-7.841, 0.0, 1.96], [-5.881, 1.386, 1.96], [-1.96, 1.386, 1.96], [-9.802, 1.386, 1.96], [-1.96, 2.772, 3.921], [-9.802, 2.772, 3.921], [-5.881, 2.772, 3.921], [-3.921, 4.158, 3.921], [0.0, 4.158, 3.921], [-7.841, 4.158, 3.921], [-0.0, -0.011, 5.914], [-7.866, 0.027, 5.842], [-3.897, 0.027, 5.842], [-1.933, 1.412, 5.914], [-9.829, 1.412, 5.914], [-5.881, 1.371, 5.866], [-7.848, 4.14, 7.734], [-3.914, 4.14, 7.734], [-9.814, 2.796, 7.908], [-1.949, 2.795, 7.908], [-11.762, 4.214, 7.943], [-5.881, 2.819, 7.77], [-3.922, 5.556, 9.606], [-7.84, 5.556, 9.606], [-9.729, 1.421, 9.892], [-2.033, 1.42, 9.892], [-11.762, 0.067, 9.942], [-5.881, 1.423, 9.683], [-7.103, 4.562, 11.595], [-4.658, 4.562, 11.595], [-11.763, 4.669, 12.153], [-9.073, 1.912, 12.191], [-2.69, 1.912, 12.191], [-5.881, 1.982, 12.068], [-7.369, 3.241, 13.822], [-4.394, 3.241, 13.821], [-4.389, 0.532, 13.816], [-7.373, 0.532, 13.816], [-1.454, 3.294, 13.904], [-10.311, 3.294, 13.904], [-1.456, 0.506, 13.91], [-10.309, 0.506, 13.91], [-5.881, 4.676, 14.619], [-11.763, 1.9, 14.689], [-8.839, 4.668, 14.647], [-2.925, 4.668, 14.648], [-2.952, 1.896, 14.707], [-5.881, 1.883, 14.696], [-8.811, 1.896, 14.706], [-11.764, 4.669, 14.746], [-5.88, 3.282, 16.36], [-5.88, 0.502, 16.357], [-11.765, 3.283, 16.404], [-11.765, 0.51, 16.407], [-8.822, 0.508, 16.376], [-2.942, 0.508, 16.378], [-2.944, 3.28, 16.379], [-8.82, 3.281, 16.378], [-10.292, 4.669, 17.234], [-7.352, 4.668, 17.202], [-4.408, 4.668, 17.205], [-1.475, 4.668, 17.239], [-10.286, 1.896, 17.233], [-7.35, 1.894, 17.21], [-4.411, 1.894, 17.214], [-1.48, 1.896, 17.237], [-1.474, 3.283, 18.925], [-10.295, 3.284, 18.918], [-7.349, 3.282, 18.896], [-4.409, 3.282, 18.902], [-1.474, 0.51, 18.925], [-10.295, 0.51, 18.917], [-7.349, 0.51, 18.897], [-4.408, 0.51, 18.903], [-11.766, 4.669, 19.766], [-8.821, 4.67, 19.741], [-5.877, 4.669, 19.738], [-2.943, 4.669, 19.761], [-11.766, 1.897, 19.765], [-8.82, 1.897, 19.741], [-5.878, 1.897, 19.737], [-2.944, 1.896, 19.761], [-2.939, 3.283, 21.452], [-11.767, 3.283, 21.454], [-8.825, 3.284, 21.421], [-5.877, 3.284, 21.42], [-2.938, 0.51, 21.452], [-11.768, 0.511, 21.454], [-8.825, 0.512, 21.422], [-5.876, 0.512, 21.421], [-1.473, 4.667, 22.318], [-10.293, 4.671, 22.283], [-7.35, 4.674, 22.245], [-4.411, 4.671, 22.282], [-1.473, 1.896, 22.318], [-10.29, 1.896, 22.281], [-7.35, 1.896, 22.247], [-4.413, 1.896, 22.281]]}}], "notes_on_the_results": {"notes": ["the search could add or remove atoms at the chemical potentials given, as if from a reservoir, and the interface energy includes what that gained; had the two crystals been their only source, with pure elements left over, the same cells would give 2.25 J/m², or less if those elements reacted in turn"]}, "run_times": ["structure search with the learned potential PET-MAD, 8 runs (113 to 217 atoms): 644 to 1,354 s each on 16 vCPUs (AMD EPYC).", "r²SCAN relaxation in our DFT code (167 atoms): 457 s on 16 vCPUs (AMD EPYC).", "r²SCAN single point in our DFT code (167 atoms): 631 s on 16 vCPUs (AMD EPYC)."]}